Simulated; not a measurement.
{"formula": "C18H14N4O2", "space_group": "P-1", "property": "electric field gradients and quadrupole couplings", "method": {"name": "r²SCAN+rVV10", "program": "dft", "known_error": "In our tests on 74 crystals, 83 quadrupole couplings of various elements lay typically 10% from the measured ones, and within 25% four times in five, though small ones can be far off."}, "notes": ["The gradients are for atoms at rest. Vzz is the tensor's principal value of largest size. A coupling is the size of eQVzz/h, for the isotope's tabulated quadrupole moment Q (Stone, IAEA, INDC(NDS)-0833, 2021). A site's number counts its element's sites in the structure's order.", "Our tests had no ²H, and no ¹⁴N in a molecule. Where water or a CH₃, NH₃ or NH₄ group turns, a measured coupling is an average, and can be far smaller.", "The remaining notes are on the crystal's structure and ground state.", "In a crystal of molecules, the gap in r²SCAN+rVV10 was typically 35 to 45% narrower than by G₀W₀ in our tests."], "values": {"sites": {"C1": {"Vzz_1e21_V_per_m2": -2.9, "asymmetry": 0.09}, "C2": {"Vzz_1e21_V_per_m2": 3.67, "asymmetry": 0.09}, "C3": {"Vzz_1e21_V_per_m2": 3.03, "asymmetry": 0.08}, "C4": {"Vzz_1e21_V_per_m2": 2.23, "asymmetry": 0.6}, "C5": {"Vzz_1e21_V_per_m2": 3.3, "asymmetry": 0.57}, "C6": {"Vzz_1e21_V_per_m2": 2.63, "asymmetry": 0.18}, "C7": {"Vzz_1e21_V_per_m2": 3.17, "asymmetry": 0.58}, "C8": {"Vzz_1e21_V_per_m2": 2.63, "asymmetry": 0.21}, "C9": {"Vzz_1e21_V_per_m2": 3.42, "asymmetry": 0.54}, "H1": {"Vzz_1e21_V_per_m2": 2.91, "asymmetry": 0.06, "isotope": "2H", "quadrupole_coupling_size_MHz": 0.201, "highest_NQR_line_MHz": 0.154}, "H2": {"Vzz_1e21_V_per_m2": 2.77, "asymmetry": 0.06, "isotope": "2H", "quadrupole_coupling_size_MHz": 0.191, "highest_NQR_line_MHz": 0.146}, "H3": {"Vzz_1e21_V_per_m2": 3.18, "asymmetry": 0.2, "isotope": "2H", "quadrupole_coupling_size_MHz": 0.22, "highest_NQR_line_MHz": 0.176}, "H4": {"Vzz_1e21_V_per_m2": 2.73, "asymmetry": 0.07, "isotope": "2H", "quadrupole_coupling_size_MHz": 0.189, "highest_NQR_line_MHz": 0.145}, "H5": {"Vzz_1e21_V_per_m2": 2.81, "asymmetry": 0.08, "isotope": "2H", "quadrupole_coupling_size_MHz": 0.194, "highest_NQR_line_MHz": 0.149}, "H6": {"Vzz_1e21_V_per_m2": 2.94, "asymmetry": 0.06, "isotope": "2H", "quadrupole_coupling_size_MHz": 0.203, "highest_NQR_line_MHz": 0.155}, "H7": {"Vzz_1e21_V_per_m2": 2.67, "asymmetry": 0.07, "isotope": "2H", "quadrupole_coupling_size_MHz": 0.184, "highest_NQR_line_MHz": 0.141}, "O": {"Vzz_1e21_V_per_m2": -15.2, "asymmetry": 0.31, "isotope": "17O", "quadrupole_coupling_size_MHz": 9.39, "highest_NQR_line_MHz": 2.77}, "N1": {"Vzz_1e21_V_per_m2": -6.95, "asymmetry": 0.33, "Vzz_axis": "at 87° to the line to its nearest atom, an H", "isotope": "14N", "quadrupole_coupling_size_MHz": 3.44, "highest_NQR_line_MHz": 2.86}, "N2": {"Vzz_1e21_V_per_m2": -9.9, "asymmetry": 0.35, "Vzz_axis": "at 59° to its shortest bond (to C)", "isotope": "14N", "quadrupole_coupling_size_MHz": 4.89, "highest_NQR_line_MHz": 4.1}}}, "structure": {"cell": {"a": 5.165, "b": 6.779, "c": 10.759, "alpha": 96.97, "beta": 103.27, "gamma": 107.8}, "sites": [["C", "2i", 0.0214, 0.1526, 0.4226], ["C", "2i", 0.0571, 0.6817, 0.2342], ["C", "2i", 0.0654, 0.8403, 0.1635], ["C", "2i", 0.2121, 0.551, 0.2141], ["C", "2i", 0.2279, 0.8633, 0.0761], ["C", "2i", 0.2418, 0.9941, 0.5851], ["C", "2i", 0.2455, 0.3891, 0.2918], ["C", "2i", 0.2643, 0.1455, 0.5086], ["C", "2i", 0.3598, 0.5814, 0.1203], ["H", "2i", 0.0491, 0.0532, 0.8226], ["H", "2i", 0.0614, 0.3345, 0.694], ["H", "2i", 0.1538, 0.6661, 0.6868], ["H", "2i", 0.2516, 0.9932, 0.0246], ["H", "2i", 0.4305, 0.988, 0.6514], ["H", "2i", 0.4698, 0.2568, 0.5151], ["H", "2i", 0.4735, 0.4759, 0.1002], ["O", "2i", 0.4595, 0.339, 0.308], ["N", "2i", 0.0297, 0.304, 0.3434], ["N", "2i", 0.3692, 0.7338, 0.0524]], "relaxed_in": "r²SCAN+rVV10", "starting_structure": "a measured one from the Crystallography Open Database"}, "ground_state": {"method": "r²SCAN+rVV10", "program": "dft", "energy_above_hull_meV_per_atom": 203, "magnetic_order": "none"}, "notes_on_the_results": {"notes": ["By Löwdin's projections, N1's p orbital along the axis of Vzz holds 1.59 electrons, and the two across it 1.24 each on average; N2's p orbital along the axis of Vzz holds 1.62 electrons, and the two across it 1.14 each on average. These counts move charge from anions to cations, so they compare only between sites with like neighbours, and to about 0.03 electron. In our tests such counts followed large changes of a gradient, but not always those of about 10%.", "The remaining notes are on the crystal's structure and ground state.", "Its volume ends 7% smaller than in the measured structure from which it began. The calculation leaves out thermal and zero-point expansion."]}, "run_times": {"this_property": ["r²SCAN+rVV10 single point with electric field gradients (38 atoms, 126 k-points): 9 s on 16 vCPUs (AMD EPYC).", "r²SCAN+rVV10 single point (38 atoms, 126 k-points): 12 s on 16 vCPUs (AMD EPYC).", "Together these used 5.6 vCPU-minutes."]}}